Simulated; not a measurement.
{"title": "Alkene elimination, on amorphous SiO₂ with 4.1 OH per nm²: first SiH₂(NEt₂)₂ binds at O–H and loses NEt₂ as HNEt₂; and in this step the grafted group's NEt₂ loses an alkene", "sort": "alkene elimination", "process": "Steps of this sort occur in a precursor's thermal decomposition, as in chemical vapour deposition. These molecules and this surface are one of many combinations that were calculated for comparison, and need not be a working process.", "equation": "O–SiH₂(NEt₂)* → O–SiH₂(NHEt)* + CH₂=CH₂", "notation": "A star marks what is bound to the surface. The atoms before a grafted atom count the surface's hydrogens that its ligands have taken, and it may be bonded to more. NEt₂ is diethylamido.", "surface": "amorphous SiO₂ with 4.1 OH per nm², carrying the product of O–H* + SiH₂(NEt₂)₂ → O–SiH₂(NEt₂)* + HNEt₂. Its Si atom is bonded to one O of the face's own", "molecules": ["SiH₂(NEt₂)₂, bis(diethylamino)silane (BDEAS)"], "series": [{"series": "on several surfaces: first SiH₂(NEt₂)₂ binds at X–H and loses NEt₂ as HNEt₂; and in this step the grafted group's NEt₂ loses an alkene", "what_changes": "the surface", "here": "amorphous SiO₂ with 4.1 OH per nm²"}], "method": {"slab": "The slab was cut from a glass that the learned potential PET-MAD-S 1.6 quenched from the melt, and that r²SCAN+rVV10 relaxed to zero stress. Its lower part is held, and the cut bonds there are capped with H or OH. That potential chose which silanols to condense, and annealed the top, and r²SCAN+rVV10 then chose among several forms. This is one patch of 1.5 nm² of one glass, whose sites differ from each other and from other patches'. It has strained small rings, and hollows about 5 Å deep. For this record DFT relaxed all but the 34 held atoms of the slab's 118 (Si₃₀C₄H₂₃NO₆₀), in a periodic cell of 12.05 by 12.04 Å at 91° (1.45 nm²) that is 27.5 Å high.", "dft": "Plane-wave PAW DFT in our DFT code, with a cutoff of 540 eV (around which the plane waves fade out), the Γ point alone, Gaussian smearing of 0.01 eV and a dipole correction. Each gas is one molecule in a box, at the same cutoff. Structures were converged on r²SCAN+rVV10's own forces, to 0.03 eV/Å unless a doubt says otherwise, by our optimiser, in which a learned potential only chooses the next point. Each energy is then a single point with a search for lower electronic states, magnetic ones included. The values in HSE06-D3(BJ), rev-vdW-DF2, RPBE and ωB97M-V are such single points on r²SCAN+rVV10's structures, and not those methods' own minima or saddles. RPBE has no dispersion term, so can put a state that dispersion binds, as it does a large adsorbed molecule, far too high.", "search": "Paths were searched with the potential PET-MAD (PET-MAD-S 1.6, learned from r²SCAN without spin), with D3(BJ) added. From 4 choices of reacting atoms it relaxed 213 poses with the bonds half made, tried to climb from 32 of them to saddles, and drove the bonds from 20 other starts, and found 40 paths, repeats included. The choices were of these sorts: through a ring of four atoms; with the hydrogen passed on by an OH bonded to one Si. A second learned potential made 180 further searches for saddles. 10 of the lowest paths were then tried in DFT. The record gives one that runs downhill from the gas if there is one, and otherwise the lowest, preferring those without side reactions. Each saddle has a negative curvature in DFT, and was followed down on both sides. A lower path, or another reaction altogether, may exist.", "clusters": "A value “on a cluster” is the slab's in ωB97M-V, plus the named method's less ωB97M-V's on C3H15NOSi2, which is cut from each structure around the reacting atoms, with H on its 5 cut bonds. A gas is its own cluster. Those runs are our DFT code's, all-electron and scalar-relativistic, with the functionals in x2c-TZVPPall with added diffuse functions, and with no counterpoise correction. CCSD(T) is on restricted Hartree–Fock orbitals, with a frozen core and frozen natural orbitals, in x2c-TZVPPall, and MP2 adds the step to x2c-QZVPPall with diffuse functions, without extrapolating. Whatever the cluster leaves out, such as most of a molecule's binding by dispersion, stays the hybrid's. As a test of the cut, the change from r²SCAN+rVV10 to ωB97M-V in the barrier differs by 0.04 eV between cluster and slab, or 2% of that value.", "zero_point_terms": "They are harmonic, from the vibrations of 17 atoms at and around the reacting bonds, with all the others held. Each is for r²SCAN+rVV10's own states, and needn't suit a method whose value is between others.", "warnings": "The optimiser's points go through the program's interface for dynamics, which can warn of a trajectory's energy whenever the search jumps to an unrelated structure. A real change of electronic state at a given structure shows against its single point, and is then listed as a doubt."}, "known_errors": ["This sort of step hasn't been checked against measurements. Where 17 of our saddles' energies from the gas were set against experiments, mostly for small molecules on silicon and metals, r²SCAN+rVV10 was off by 0.38 eV on average (70% of their mean size), and too low in 16. On the same structures the error was 0.30 eV (55%) in rev-vdW-DF2, 0.28 eV (51%) in RPBE.", "In 97 random steps of this kind, searched with one potential, a second search with twice the tries found a path more than 0.1 eV lower, or one with no barrier, in 16, where barriers averaged 0.9 eV. Three slower ones hadn't ended, and neither search can find a mechanism that wasn't among its routes.", "On our structures, mostly of non-metals, VASP's single points repeated 133 of r²SCAN+rVV10's barriers to 0.008 eV on average (1% of their mean size), and 159 reaction energies to 0.012 eV (1%). A finer k-mesh moved such values by under 0.01 eV on average (under 1%), and by 0.17 eV at most.", "Energies are electronic ones, extrapolated to no smearing, with no zero-point, thermal or entropy terms and no spin–orbit coupling. They hold for this slab and coverage, and the slab's size wasn't varied for this case."], "reacting_bonds": {"site_and_mechanism": "with the hydrogen passed on by an OH bonded to one Si", "bonds_to_form": ["O99–H109", "N106–H100"], "bonds_to_break": ["N106–C105", "C104–H109", "O99–H100"]}, "outcome": "One saddle was found on the path.", "values": [{"quantity": "barrier", "definition": "The energy of the saddle less that of the surface before the step.", "eV": {"r²SCAN+rVV10": 1.95, "CCSD(T) on a cluster": 2.29, "HSE06-D3(BJ)": 2.11, "rev-vdW-DF2": 1.82, "RPBE": 1.7, "ωB97M-V": 2.26}, "agreement": "The slab's 4 methods with dispersion span 0.44 eV, or 23% of r²SCAN+rVV10's value.", "zero_point_term_to_add_eV": {"r²SCAN+rVV10": -0.14}}, {"quantity": "reverse barrier", "definition": "The energy of the saddle less that of the path's end.", "eV": {"r²SCAN+rVV10": 0.98, "CCSD(T) on a cluster": 1.45, "HSE06-D3(BJ)": 1.18, "rev-vdW-DF2": 0.89, "RPBE": 1.11, "ωB97M-V": 1.43}, "agreement": "The slab's 4 methods with dispersion span 0.54 eV, or 55% of r²SCAN+rVV10's value.", "zero_point_term_to_add_eV": {"r²SCAN+rVV10": -0.06}}, {"quantity": "reaction energy", "definition": "The energy of the products apart less that of the surface before the step. It's negative where the step releases energy. The surface after was relaxed from this path's end, and may not be in its lowest form.", "eV": {"r²SCAN+rVV10": 1.07, "CCSD(T) on a cluster": 0.97, "HSE06-D3(BJ)": 1.1, "rev-vdW-DF2": 0.99, "RPBE": 0.36, "ωB97M-V": 1.01}, "agreement": "The slab's 4 methods with dispersion agree on the sign, and span 0.11 eV, or 10% of r²SCAN+rVV10's value. RPBE, without dispersion, has the same sign as r²SCAN+rVV10.", "zero_point_term_to_add_eV": {"r²SCAN+rVV10": -0.13}}, {"quantity": "reaction energy to the lowest product found", "definition": "The same equation's energy, to the lowest product of a separate search over sites and conformers, which a learned potential proposed and DFT relaxed. No path to that product was calculated. This case's series take this value. Its route or site, before it relaxed: through a ring of four atoms. In it N106 is bonded to H109, C107 and Si101; H109 is bonded to N106.", "eV": {"r²SCAN+rVV10": 0.98, "HSE06-D3(BJ)": 0.99, "rev-vdW-DF2": 0.9, "RPBE": 0.37, "ωB97M-V": 0.91}, "agreement": "The slab's 4 methods with dispersion agree on the sign, and span 0.09 eV, or 9% of r²SCAN+rVV10's value. RPBE, without dispersion, has the same sign as r²SCAN+rVV10."}, {"quantity": "reaction energy before anything leaves", "definition": "The energy of the path's end less that of the surface before the step.", "eV": {"r²SCAN+rVV10": 0.96, "CCSD(T) on a cluster": 0.83, "HSE06-D3(BJ)": 0.94, "rev-vdW-DF2": 0.93, "RPBE": 0.59, "ωB97M-V": 0.84}, "agreement": "The slab's 4 methods with dispersion agree on the sign, and span 0.12 eV, or 12% of r²SCAN+rVV10's value. RPBE, without dispersion, has the same sign as r²SCAN+rVV10.", "zero_point_term_to_add_eV": {"r²SCAN+rVV10": -0.08}}, {"quantity": "desorption energy of what leaves", "definition": "The energy of the products apart less that of the path's end. It includes the surface's relaxation afterwards, and no barrier to it was searched for.", "eV": {"r²SCAN+rVV10": 0.11, "CCSD(T) on a cluster": 0.14, "HSE06-D3(BJ)": 0.16, "rev-vdW-DF2": 0.06, "RPBE": -0.23, "ωB97M-V": 0.17}, "agreement": "The slab's 4 methods with dispersion agree on the sign, and span 0.11 eV, or 100% of r²SCAN+rVV10's value. RPBE, without dispersion, has the opposite sign to r²SCAN+rVV10.", "zero_point_term_to_add_eV": {"r²SCAN+rVV10": -0.05}}], "rate_constants": {"about": "log₁₀ of rates in s⁻¹ over one saddle at one site, by harmonic transition-state theory. Each takes its method's energies, and r²SCAN+rVV10's quantum vibrations of the atoms that the zero-point terms cover, with those under 50 cm⁻¹ raised to that. The spread is that of the methods with dispersion. It isn't the whole error, since tunnelling, other paths, anharmonic motion and the other atoms' entropy are left out. None is given where a barrier is too low for the theory, or from a molecule that the method binds by under 3kT. They haven't been checked against measurements, and aren't rates of growth or etching.", "tables": [{"of": "From the surface before the step over the saddle.", "rates": [{"celsius": 100, "log10_per_second": {"r²SCAN+rVV10": -11.7, "CCSD(T) on a cluster": -16.3, "HSE06-D3(BJ)": -14.0, "rev-vdW-DF2": -10.0, "RPBE": -8.4, "ωB97M-V": -16.0}, "spread_in_decades": 6.3}, {"celsius": 200, "log10_per_second": {"r²SCAN+rVV10": -6.5, "CCSD(T) on a cluster": -10.1, "HSE06-D3(BJ)": -8.3, "rev-vdW-DF2": -5.1, "RPBE": -3.8, "ωB97M-V": -9.8}, "spread_in_decades": 5.0}, {"celsius": 300, "log10_per_second": {"r²SCAN+rVV10": -3.0, "CCSD(T) on a cluster": -6.0, "HSE06-D3(BJ)": -4.5, "rev-vdW-DF2": -1.9, "RPBE": -0.9, "ωB97M-V": -5.8}, "spread_in_decades": 4.1}, {"celsius": 400, "log10_per_second": {"r²SCAN+rVV10": -0.6, "CCSD(T) on a cluster": -3.1, "HSE06-D3(BJ)": -1.9, "rev-vdW-DF2": 0.4, "RPBE": 1.2, "ωB97M-V": -3.0}, "spread_in_decades": 3.5}]}, {"of": "Backwards from the path's end over the saddle. The molecule can desorb instead, so this doesn't rank gases by how readily they react.", "rates": [{"celsius": 100, "log10_per_second": {"r²SCAN+rVV10": null, "CCSD(T) on a cluster": null, "HSE06-D3(BJ)": -4.0, "rev-vdW-DF2": null, "RPBE": null, "ωB97M-V": -7.4}}]}]}, "states": {"about": "All of these are r²SCAN+rVV10's, unless a key names another method. An atom's number is its place in the cell, and a bonded neighbour is any atom within about 1.3 times the sum of the covalent radii, which at a saddle can be a mere contact. Energies count from the surface before the step, with any arriving gas far away. An imaginary wavenumber is from DFT's curvature along a direction that the optimiser's model gave, so its size is a lower limit. Stiff vibrations are the harmonic ones above 1300 cm⁻¹, of the atoms around the reacting bonds alone. A slab's gap and edges are those of the whole thin slab at its k-points, surface states and underside included, so they aren't the material's own. Where a molecule has no bound empty level, its LUMO is a state of its box. The dipole is the whole cell's, and is positive where its positive end is on top.", "in_order": [{"state": "the surface before the step", "is": "a minimum", "energy_eV": 0.0, "lengths_Å": {"O99–H109": 5.4, "N106–H100": 1.65, "N106–C105": 1.48, "C104–H109": 1.09, "O99–H100": 1.03}, "bonded_neighbours_Å": {"O99": "H100 1.03, Si79 1.61", "H100": "O99 1.03", "C104": "H111 1.09, H110 1.09, H109 1.09, C105 1.52", "C105": "H113 1.09, H112 1.09, N106 1.48, C104 1.52", "N106": "C105 1.48, C107 1.49, Si101 1.76", "H109": "C104 1.09"}, "bader_charges_e": {"O99": -1.52, "H100": 0.64, "C104": 0.03, "C105": 0.37, "N106": -1.5, "H109": -0.01}, "gap_eV": {"r²SCAN+rVV10": 4.85, "HSE06-D3(BJ)": 5.76}, "band_edges_from_the_vacuum_eV": {"r²SCAN+rVV10": {"highest_filled": -6.59, "lowest_empty": -1.74}, "HSE06-D3(BJ)": {"highest_filled": -7.26, "lowest_empty": -1.5}}, "dipole_e_Å": -0.35}, {"state": "the path's start", "is": "a minimum", "energy_eV": 0.03, "lengths_Å": {"O99–H109": 2.63, "N106–H100": 1.6, "N106–C105": 1.48, "C104–H109": 1.09, "O99–H100": 1.03}}, {"state": "the saddle", "is": "a saddle", "energy_eV": 1.95, "lengths_Å": {"O99–H109": 1.25, "N106–H100": 1.02, "N106–C105": 2.12, "C104–H109": 1.35, "O99–H100": 1.91}, "angles_deg": {"C104–H109–O99": 175, "H100–O99–H109": 76, "C105–N106–H100": 95, "O99–H100–N106": 150}, "imaginary_wavenumber_per_cm": 996, "bonded_neighbours_Å": {"O99": "H109 1.25, Si79 1.60", "H100": "N106 1.02", "C104": "H111 1.09, H110 1.09, H109 1.35, C105 1.40", "C105": "H112 1.08, H113 1.08, C104 1.40", "N106": "H100 1.02, C107 1.48, Si101 1.75", "H109": "O99 1.25, C104 1.35"}, "bader_charges_e": {"O99": -1.49, "H100": 0.45, "C104": -0.16, "C105": 0.05, "N106": -1.45, "H109": 0.45}, "gap_eV": {"r²SCAN+rVV10": 4.0, "HSE06-D3(BJ)": 4.87}, "dipole_e_Å": -0.23}, {"state": "the path's end", "is": "a minimum", "energy_eV": 0.96, "lengths_Å": {"O99–H109": 0.98, "N106–H100": 1.01, "N106–C105": 3.4, "C104–H109": 2.24, "O99–H100": 2.41}, "bonded_neighbours_Å": {"O99": "H109 0.98, Si79 1.63", "H100": "N106 1.01", "C104": "H111 1.08, H110 1.08, C105 1.33", "C105": "H113 1.08, H112 1.09, C104 1.33", "N106": "H100 1.01, C107 1.47, Si101 1.70", "H109": "O99 0.98"}, "bader_charges_e": {"O99": -1.48, "H100": 0.39, "C104": -0.06, "C105": -0.05, "N106": -1.58, "H109": 0.62}, "gap_eV": {"r²SCAN+rVV10": 4.31, "HSE06-D3(BJ)": 5.23}, "dipole_e_Å": -0.41}, {"state": "the surface after the step", "is": "a minimum", "lengths_Å": {"O99–H109": 1.02, "N106–H100": 1.02, "O99–H100": 3.1}, "stiff_vibrations_per_cm": [1417, 1515, 2229, 2254, 2653, 2996, 3056, 3488], "bonded_neighbours_Å": {"O99": "H109 1.02, Si79 1.61", "H100": "N106 1.02", "N106": "H100 1.02, C107 1.49, Si101 1.76", "H109": "O99 1.02"}, "bader_charges_e": {"O99": -1.51, "H100": 0.38, "N106": -1.52, "H109": 0.64}, "gap_eV": {"r²SCAN+rVV10": 5.22, "HSE06-D3(BJ)": 6.15}, "band_edges_from_the_vacuum_eV": {"r²SCAN+rVV10": {"highest_filled": -7.22, "lowest_empty": -2.0}, "HSE06-D3(BJ)": {"highest_filled": -7.91, "lowest_empty": -1.76}}, "dipole_e_Å": -0.56}, {"state": "the leaving gas", "is": "a molecule of C₂H₄", "stiff_vibrations_per_cm": [1386, 1472, 1683, 3122, 3137, 3196, 3226], "bonded_neighbours_Å": {"C104": "H111 1.08, H110 1.08, C105 1.32", "C105": "H113 1.08, H112 1.08, C104 1.32"}, "bader_charges_e": {"C104": -0.03, "C105": -0.03}, "homo_lumo_gap_eV": {"r²SCAN+rVV10": 6.24, "HSE06-D3(BJ)": 7.09}}]}, "structures": {"about": "Positions in Å of the reacting groups and the atoms that hold them, with the vacuum along +z. The slab is periodic in its plane, so two bonded atoms may be printed a cell apart. The minima and saddles are r²SCAN+rVV10's.", "the path's start": "Si79 11.21 6.53 14.86; O99 11.07 5.26 15.83; H100 11.69 4.46 16.07; Si101 11.46 1.92 17.07; C104 12.22 4.34 18.84; C105 13.21 3.89 17.78; N106 12.55 3.23 16.62; C107 13.51 2.96 15.52; H109 11.46 4.99 18.42; H110 12.74 4.88 19.62; H111 11.72 3.49 19.32; H112 13.75 4.76 17.39; H113 13.95 3.22 18.23", "the saddle": "Si79 11.20 6.59 14.85; O99 11.20 5.31 15.82; H100 12.37 3.80 15.83; Si101 11.64 1.89 16.93; C104 12.54 5.41 18.04; C105 13.29 4.23 18.04; N106 12.82 3.04 16.35; C107 14.07 2.61 15.67; H109 11.80 5.40 16.91; H110 13.09 6.32 17.82; H111 11.77 5.50 18.80; H112 14.32 4.23 17.70; H113 13.05 3.42 18.72", "the path's end": "Si79 11.20 6.66 14.83; O99 11.21 5.37 15.83; H100 12.84 3.64 15.44; Si101 11.93 1.94 16.72; C104 12.72 6.27 18.47; C105 13.70 5.66 17.81; N106 13.15 2.85 15.98; C107 14.55 2.51 15.71; H109 11.78 5.42 16.62; H110 12.40 7.27 18.22; H111 12.21 5.78 19.30; H112 14.22 6.15 16.99; H113 14.03 4.66 18.06"}, "run_times": ["search for the lowest product with the learned potential PET-MAD and D3(BJ), 2 runs (118 to 134 atoms): 682 to 886 s each on 16 vCPUs (AMD EPYC).", "first guesses at the step's saddles with the learned potential PET-MAD and D3(BJ), 2 runs (118 to 134 atoms): 366 to 1,027 s each on 16 vCPUs (AMD EPYC, Intel Xeon).", "relaxations with a learned potential, and not DFT, 2 runs (112 to 118 atoms): 20 to 65 s each on one shared H100.", "checks of the proposed structures with the learned potential PET-MAD and D3(BJ), 3 runs (118 to 134 atoms): 64 to 217 s each on 8 vCPUs (AMD EPYC, Intel Xeon).", "r²SCAN+rVV10 relaxation in our DFT code, with the learned potential PET-MAD choosing the steps, 11 runs (101 to 118 atoms): 30 to 411 s each on 16 vCPUs (AMD EPYC, Intel Xeon).", "r²SCAN+rVV10 single point in our DFT code, with a search for lower electronic states, 14 runs (101 to 118 atoms): 40 to 127 s each on 16 vCPUs (AMD EPYC, Intel Xeon, Intel Xeon 6975P-C).", "r²SCAN+rVV10 relaxation of a molecule in our DFT code, with the learned potential PET-MAD choosing the steps (33 atoms): 34 s on 16 vCPUs (AMD EPYC).", "r²SCAN+rVV10 single point of a molecule in our DFT code, with a search for lower electronic states (33 atoms): 33 s on 16 vCPUs (AMD EPYC).", "search for the step's paths with the learned potential PET-MAD and D3(BJ) (118 atoms): 3,220 s on 16 vCPUs (AMD EPYC).", "searches for saddles and their ends with a learned potential, and not DFT, 3 runs (118 atoms): 38 to 233 s each on one shared H100.", "turning groups about their bonds, with no energies: 2 s on 4 vCPUs (Intel Xeon).", "r²SCAN+rVV10 search for saddles and their ends in our DFT code, with the learned potential PET-MAD choosing the steps (118 atoms): 1,989 s on 16 vCPUs (Intel Xeon).", "r²SCAN+rVV10 relaxation of a molecule in our DFT code, with the learned potential PET-MAD choosing the steps (6 atoms): 61 s on 8 vCPUs (Intel Xeon).", "r²SCAN+rVV10 single point of a molecule in our DFT code, with a search for lower electronic states (6 atoms): 94 s on 8 vCPUs (Intel Xeon).", "rev-vdW-DF2 single point in our DFT code, with a search for lower electronic states, 2 runs (112 to 118 atoms): 33 to 52 s each on 16 vCPUs (AMD EPYC, Intel Xeon).", "RPBE single point in our DFT code, with a search for lower electronic states, 2 runs (112 to 118 atoms): 21 to 41 s each on 16 vCPUs (AMD EPYC, Intel Xeon).", "HSE06-D3(BJ) single point in our DFT code, with a search for lower electronic states (112 atoms): 17 s on one H100.", "ωB97M-V single point in our DFT code, with a search for lower electronic states (112 atoms): 26 s on one H100.", "rev-vdW-DF2 single point of a molecule in our DFT code, with a search for lower electronic states (6 atoms): 41 s on 8 vCPUs (Intel Xeon).", "RPBE single point of a molecule in our DFT code, with a search for lower electronic states (6 atoms): 20 s on 8 vCPUs (Intel Xeon).", "HSE06-D3(BJ) single point of a molecule in our DFT code, with a search for lower electronic states (6 atoms): 40 s on 8 vCPUs (Intel Xeon).", "ωB97M-V single point of a molecule in our DFT code, with a search for lower electronic states (6 atoms): 128 s on 8 vCPUs (Intel Xeon).", "HSE06-D3(BJ) single point in our DFT code, with a search for lower electronic states (118 atoms): 17 s on one H200.", "ωB97M-V single point in our DFT code, with a search for lower electronic states (118 atoms): 26 s on one H200.", "rev-vdW-DF2 single points on 3 structures in our DFT code, with a search for lower electronic states (118 atoms): 130 s on 16 vCPUs (AMD EPYC).", "RPBE single points on 3 structures in our DFT code, with a search for lower electronic states (118 atoms): 140 s on 16 vCPUs (Intel Xeon).", "HSE06-D3(BJ) single points on 3 structures in our DFT code, with a search for lower electronic states (118 atoms): 43 s on one H100.", "ωB97M-V single points on 3 structures in our DFT code, with a search for lower electronic states (118 atoms): 1,450 s on 16 vCPUs (AMD EPYC).", "r²SCAN+rVV10 force constants by finite differences in our DFT code, 4 runs (112 to 118 atoms): 745 to 2,747 s each on 16 vCPUs (AMD EPYC, Intel Xeon).", "r²SCAN+rVV10 force constants by finite differences in our DFT code (6 atoms): 246 s on 8 vCPUs (Intel Xeon).", "single points of a molecule or a capped cluster in HSE06-D3(BJ), ωB97M-V, r²SCAN+rVV10, in a triple-zeta basis, in our DFT code, 5 runs (6 to 22 atoms): 4 to 12 s each on 8 vCPUs (AMD EPYC).", "CCSD(T) of a molecule or a capped cluster in a triple-zeta basis, with MP2 in a quadruple-zeta one, in our DFT code, 3 runs (22 atoms): 159 to 199 s each on 16 vCPUs (AMD EPYC, Intel Xeon).", "CCSD(T) of a molecule or a capped cluster in a triple-zeta basis, with MP2 in a quadruple-zeta one, in our DFT code, 2 runs (6 to 16 atoms): 5 to 34 s each on 8 vCPUs (AMD EPYC)."]}